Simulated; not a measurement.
{"formula": "LiBa2UTe5", "space_group": "Cmc2_1", "property": "band gap", "method": {"name": "HSE06, without phonons or spin–orbit coupling", "program": "dft", "known_error": "We have no test on such magnets, and in our tests on four magnetic dioxides of actinides HSE06 missed the measured gap by 0.3 eV on average."}, "notes": ["Whether the gap is direct is judged in the zone of the magnetic cell, which is twice as large as the crystal's primitive cell and folds its bands.", "Spin–orbit coupling, which is left out, splits the 5f bands of uranium, and may change this gap markedly.", "HSE06 with spin–orbit coupling isn't set up here for magnets.", "The remaining notes are on the crystal's structure and ground state.", "A partly filled 5f shell has several states in r²SCAN, and a calculation can end in one that is up to 0.1 eV per atom above the lowest, with another gap and another ranking of the magnetic orders.", "The ground state's moments on uranium are the spins alone, without the orbital moments that spin–orbit coupling brings. The real moments on uranium, and their order, may be quite different, or they may vanish.", "The ground state's band edges weren't searched for again with spin–orbit coupling, so its gap with that may be too wide. The ground state's two gaps alone don't show whether spin–orbit coupling has inverted the bands.", "r²SCAN+rVV10 can choose the wrong magnetic order, or give one to a crystal that really has none."], "caution": "The crystal's structure or ground state is in some doubt; see the notes after the results.", "values": {"band_gap_eV": 0.44, "gap_type": "direct", "least_direct_gap_eV": 0.44, "band_gap_with_spin_orbit_eV": null}, "structure": {"cell": {"a": 4.657, "b": 19.723, "c": 13.833}, "sites": [["Li", "4a", 0, 0.0594, 0], ["Ba", "4a", 0, 0.3786, 0.1299], ["Ba", "4a", 0, 0.3922, 0.7524], ["U", "4a", 0, 0.2945, 0.4277], ["Te", "4a", 0, 0.0023, 0.673], ["Te", "4a", 0, 0.1442, 0.4383], ["Te", "4a", 0, 0.1967, 0.0725], ["Te", "4a", 0, 0.212, 0.784], ["Te", "4a", 0, 0.4397, 0.3957]], "relaxed_in": "r²SCAN+rVV10", "starting_structure": "a calculated one from the Alexandria database"}, "ground_state": {"method": "r²SCAN+rVV10", "program": "dft", "energy_above_hull_meV_per_atom": 66, "band_gap_eV": 0.18, "band_gap_with_spin_orbit_eV": 0.11, "magnetic_order": "antiferromagnetic"}, "notes_on_the_results": {"notes": ["The remaining notes are on the crystal's structure and ground state.", "One compound that might be among its lowest competing phases, BaUTe₄ (from the Materials Project, space group C2/m, with 12 atoms in its primitive cell), went uncalculated, so the energy above the hull may be too low."]}, "run_times": {"this_property": ["HSE06 single point with band energies, 3 runs (36 atoms, 4 k-points, spin-polarised): from 41 min to 73 min (both of those: bands at 2 k-points) on 32 vCPUs, summing to 3.1 h.", "PBEsol+U single point, with its SCF unconverged, 2 runs (36 atoms, 4 k-points, spin-polarised): 4.3 to 21 min each on 4 vCPUs.", "PBEsol+U single point (36 atoms, 4 k-points, spin-polarised): 7.3 min on 16 vCPUs (AMD EPYC).", "PBEsol+U search for the lowest filling of the orbitals, with its SCF unconverged (36 atoms, 4 k-points, spin-polarised, light settings): 16 min on 4 vCPUs (AMD EPYC).", "Together these used 104 vCPU-hours."]}}